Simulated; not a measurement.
{"property": "adsorption energy", "adsorbate": "ZnEt2", "adsorbate_name": "diethylzinc", "adsorbate_formula": "C4H10Zn", "surface": "bare Ir(111)", "series": ["Adsorption of ZnEt2 on the close-packed faces of bare metals, changing the metal"], "definition": "The energy of the slab with one adsorbate, less those of the relaxed clean slab and the free adsorbate, so that a negative one means binding. It has no zero-point, thermal or spin–orbit term.", "method": "Plane-wave PAW DFT, with a dipole correction and Gaussian smearing of 0.2 eV, extrapolated to none. r²SCAN+rVV10 relaxed the slabs at a cutoff of 570 eV with a shifted 2×2 mesh, and their energies are single points with a shifted 3×3 mesh. rev-vdW-DF2 and vdW-DF2 each relaxed the lowest structure and its references again, with no search of its own (so a looser form may be lower in it) and with the slab scaled to its own lattice, at 510 eV (570 for vdW-DF2). The free adsorbate is in a box, at Γ with 0.01 eV of smearing, relaxed from a conformer that the learned potential OrbMol chose. The DFT code's cutoffs are the middle of a smooth edge, and its single points have its search for lower electronic states. The slab's runs have no spin.", "slab": "The slab was cut from the bulk crystal, with 4 atomic layers. The lowest 2 are held at the bulk's places. Its cell has 64 Ir, and one adsorbate on one side, which is 0.98 per nm².", "search": "The learned potential PET-MAD with D3 and another learned potential proposed poses from 240 starts and 48 further moves. DFT took a few steps in 12 trials, and went on to relax 6. The search was for the whole molecule, and didn't look for its reactions, whose products may lie much lower. Starts were put in contact, so a barrier may lie between the gas and a structure here.", "known_errors": "Against 21 measured energies of atoms, CH₃, CO and NO on late transition metals, most at a higher coverage than ours, r²SCAN+rVV10 failed our check. It missed them by 0.55 eV on average (23% of their mean), always binding too strongly, and changes between like cases by 0.14 eV (38%). The other methods' errors in the energies were 20% in rev-vdW-DF2, 8% in vdW-DF2 and 8% in RPBE. For CO and NO alone r²SCAN+rVV10's error was 51%, and it put CO on another site on 4 of 5 metals where it is measured on top. None of those adsorbates had Zn. Against the RPA on its own structures, on Cu, Ru, Mo and TiN, r²SCAN+rVV10 bound molecules more strongly by 0.42 eV on average (44%, in 38 cases), and atoms and radicals by 0.45 eV (12%, in 17). rev-vdW-DF2 did so by 21% and 13%. In 70 random cases, two searches that were at least as thorough as this one differed by over 0.05 eV in five (by up to 1.2 eV, or about 50%), and in a sixth only one of them found a minimum with the molecule whole. So a lower structure is missed in a few per cent or more. In 25 cases, 1.3 to 2 times the area moved the energy by 0.02 eV on average (1%), and 0.19 at most. On ten metallic faces two more held layers moved CO's and O's energies by 0.06 eV on average (2%), and by 0.13 at most. ", "outcome": "No start stayed whole when DFT relaxed it, even one that began with no bond to the surface, so there is no value for the whole adsorbate. The rest is for the lowest product of those starts or of the same at other sites, which needn't be the lowest that there is.", "energy_of_that_product_eV": {"r²SCAN+rVV10": -2.87, "rev-vdW-DF2": -2.49}, "in_r²SCAN+rVV10": {"geometry": {"about": "A bond here is a distance within 0.4 Å of the sum of two covalent radii, or 0.3 Å with H.", "binding": "It is split into C2H5Zn (bonded to the surface's Ir) and C2H5 (bonded to the surface's Ir). Within the adsorbate 1 Zn–C bond opened.", "bonds_to_the_surface": {"adsorbate Zn (which had bonds to 2 C) to surface Ir": {"ang": [2.58, 2.63, 2.64], "bond_index_ICOBI": [0.18, 0.14, 0.13]}, "adsorbate C (which had bonds to 1 C, 2 H and 1 Zn) to surface Ir": {"ang": [2.12], "bond_index_ICOBI": [0.67]}}, "height_of_its_lowest_Zn_over_the_outermost_Ir_ang": 2.09, "its_most_changed_bonds_free_and_adsorbed_ang": {"Zn–C": [[1.93, 1.952]], "C–C": [[1.534, 1.513], [1.534, 1.526]]}, "largest_move_in_the_slab_but_for_H_ang": {"Ir": 0.13}, "shortest_distance_to_its_periodic_images_ang": 4.28}, "rVV10's_term_within_the_whole_eV": -0.64, "bader_charges_e": {"net_on_the_adsorbate's_atoms": 0.27, "at_its_closest_bonds_before_and_after": {"adsorbate C (which had bonds to 1 C, 2 H and 1 Zn)": [-0.31, -0.1], "adsorbate Zn (which had bonds to 2 C)": [0.78, 0.65], "surface Ir": [-0.07, -0.2]}}, "dipole_of_the_free_adsorbate_debye": 0.04, "work_function_clean_and_covered_eV": [5.63, 5.05], "d_band_centre_of_the_clean_site_from_the_fermi_level_eV": {"Ir": -2.32}, "other_relaxed_structures": [{"binding": "It is split into C2H5Zn (bonded to the surface's Ir) and C2H5 (bonded to the surface's Ir). Within the adsorbate 1 Zn–C bond opened.", "energy_from_the_same_zero_eV": -2.83}], "structure": {"about": "In Å, from the slab's nearest atom, with z along the outward normal.", "cell_ang": [[10.844, 0.0, 0.0], [-5.422, 9.391, 0.0], [0.0, 0.0, 31.0]], "adsorbate": ["Zn -2.76 -3.12 1.96", "C -0.67 -3.72 3.81", "C -2.12 -3.27 3.80", "H -0.28 -3.82 4.83", "H -0.54 -4.69 3.32", "H -0.02 -3.02 3.28", "H -2.24 -2.29 4.28", "H -2.77 -3.97 4.33", "C 0.03 1.37 2.78", "C 0.01 0.01 2.13", "H 0.04 1.26 3.87", "H 0.91 1.95 2.50", "H -0.85 1.97 2.52", "H -0.88 -0.56 2.43", "H 0.89 -0.58 2.42"], "nearest_atoms_of_the_slab": ["Ir 0.00 0.00 0.00", "Ir -4.09 -2.35 -0.11", "Ir -2.71 -4.73 -0.12", "Ir -1.35 -2.35 -0.13", "Ir 1.36 2.35 -0.14", "Ir -1.37 2.35 -0.14", "Ir 1.36 -2.36 -0.14", "Ir 2.72 -0.01 -0.14", "Ir -2.73 0.00 -0.13", "Ir 0.00 -4.71 -0.13", "Ir -5.43 -4.70 -0.13"]}}, "as_the_other_functionals_relaxed_it": {"rev-vdW-DF2": {"lattice_longer_by_percent": 0.6, "bond_from_its_C_to_Ir_ang": 2.14}, "vdW-DF2": {"lattice_longer_by_percent": 4.0, "bond_from_its_C_to_Ir_ang": 2.18}}, "orbital_levels_from_the_vacuum_eV": {"about": "An empty level within 1.2 eV of the vacuum is left out.", "r²SCAN+rVV10": {"free_adsorbate": {"highest_filled": -5.64}}}, "runs_below": "They are those on the slab with its adsorbate, and any that ran out of memory. The references' had like inputs, and are left out with their warnings. The first steps were stopped after six on purpose, which the DFT code can call a failure.", "run_times": ["run in the DFT code that needed more memory: 34 s on 8 vCPUs (AMD EPYC).", "relaxations with a learned potential, and not DFT (79 atoms): 40 s on one shared H100.", "search for poses with the learned potential PET-MAD-S 1.6.0 and D3 (79 atoms): 1,476 s on 16 vCPUs (AMD EPYC).", "r²SCAN+rVV10 first steps from several poses in the DFT code, 4 runs (79 atoms): 423 to 1,462 s each on 8 vCPUs (AMD EPYC).", "r²SCAN+rVV10 relaxation, 6 runs (79 atoms): 141 to 2,076 s each on 8 vCPUs (AMD EPYC, Intel Xeon).", "r²SCAN+rVV10 single point, 2 runs (79 atoms): 931 to 1,101 s each on 8 vCPUs (AMD EPYC, Intel Xeon).", "rev-vdW-DF2 relaxation (79 atoms): 733 s on 8 vCPUs (AMD EPYC).", "rev-vdW-DF2 single point (79 atoms): 124 s on 8 vCPUs (AMD EPYC).", "vdW-DF2 relaxation (79 atoms): 770 s on 8 vCPUs (AMD EPYC).", "vdW-DF2 single point (79 atoms): 173 s on 16 vCPUs (Intel Xeon)."]}